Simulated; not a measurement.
{"formula": "Sr2Au3P", "space_group": "Fmmm", "property": "Bader charges", "method": {"name": "r²SCAN, with Bader's analysis of the density", "program": "our DFT code", "known_error": "In our tests on over 100 crystals, our DFT code's and VASP's mean charges of an element differed by 0.01 e in the median, and by about 0.3 e at most, in perchlorates, where our DFT code's match a calculation with all the electrons."}, "notes": ["A Bader charge is not an oxidation state: in a salt it's usually smaller, and in an alloy it also counts how the atoms share the space.", "Our own script averages the atoms' charges, and gives any maximum of the density on a bond between two like atoms of a non-metal or metalloid to those atoms.", "Electrons between the atoms, as in an electride, count as an atom's unless the density has a maximum there.", "The values leave out spin–orbit coupling."], "values": {"mean_charges_e": {"Sr": 1.48, "Au": -0.74, "P": -0.74}, "mean_basin_volumes_Å3": {"Sr": 18.5, "Au": 28.2, "P": 24.7}}, "structure": {"cell": {"a": 8.15, "b": 9.074, "c": 15.831}, "sites": [["Sr", "8f", 0.25, 0.25, 0.25], ["Sr", "8g", 0.2356, 0, 0], ["Au", "8i", 0, 0, 0.1744], ["Au", "16m", 0, 0.2341, 0.4127], ["P", "8i", 0, 0, 0.334]], "relaxed_in": "r²SCAN", "starting_structure": "a calculated one from the Alexandria database"}, "ground_state": {"method": "r²SCAN", "program": "our DFT code", "energy_above_hull_meV_per_atom": 42, "magnetic_order": "none"}, "run_times": {"this_property": ["Our DFT code, r²SCAN single point with Bader charges (12 atoms, 288 k-points): 69 s on 4 vCPUs (AMD EPYC)."]}}